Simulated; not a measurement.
{"formula": "Mg4NbPt5", "space_group": "P4/mmm", "property": "orbital make-up of the electronic states", "method": {"name": "r²SCAN, with Löwdin's projections of the states", "program": "our DFT code", "known_error": "In our tests on 61 crystals, our DFT code and VASP agreed within 0.05 eV on a centre and 1 point on a share nine times in ten, but another choice of orbitals often changes a share by 10 to 60% of itself, and typically moves a centre by 0.1 eV, or by 0.3 for an early metal's d and 0.7 for a metal's p."}, "notes": ["Our DFT code projects the states on free atoms' orbitals, made orthogonal by Löwdin's method, and our own script averages over energy, so counts and shares are approximate.", "A shell's centre is the mean energy of the middle 80% of its filled states, over all its element's atoms, and its marks are the means around their 10% and 90% points. Its count includes its share of the bonds, so a formally empty shell has one too.", "Energies are from the Fermi level, and states are counted down to −12 eV, or −17 for Nb 4d. A shell may have gaps between its marks, so its centre is a mean and needn't be a level. Weight in a distant band can pull a mark far out, and the centre too.", "Densities of states are of both spins, and are converged to about 5%, except beside narrow peaks and in dips. Those at the Fermi level are averaged over about 0.1 eV, so beside a steep edge they take in its tail.", "The rest of the states lies in shells that aren't named, such as most elements' outer s, or in no orbital, as between the atoms. Most metals' empty p shells aren't projected on, so their neighbours' counts and shares take in part of that weight.", "These states are calculated without spin–orbit coupling, which would split Pt 5d."], "structure": {"cell": {"a": 2.924, "c": 18.266}, "sites": [["Mg", "2g", 0, 0, 0.207], ["Mg", "2g", 0, 0, 0.4021], ["Nb", "1a", 0, 0, 0], ["Pt", "1d", 0.5, 0.5, 0.5], ["Pt", "2h", 0.5, 0.5, 0.1044], ["Pt", "2h", 0.5, 0.5, 0.304]], "relaxed_in": "r²SCAN", "starting_structure": "a calculated one from the Alexandria database"}, "values": {"filled_shells": {"Nb 4d": {"electrons_per_atom": 4.2, "centre_eV": -2.67, "lower_mark_eV": -5.6, "upper_mark_eV": -0.4}, "Pt 5d": {"electrons_per_atom": 9.3, "centre_eV": -3.49, "lower_mark_eV": -5.2, "upper_mark_eV": -1.8}}, "states_at_the_fermi_level_per_eV_per_atom": 0.34, "mean_states_per_eV_per_atom_in_ranges_from_the_fermi_level": {"−1.5 to 0 eV": 0.44, "−0.3 to 0 eV": 0.35, "0 to 0.3 eV": 0.33, "0 to 1.5 eV": 0.35}, "shares_at_the_fermi_level_percent": {"Pt 5d": 31, "Nb 4d": 30, "the rest": 39}, "states_at_the_fermi_level_per_eV_per_atom_of_its_element": {"Nb 4d": 1.01, "Pt 5d": 0.21}}, "ground_state": {"method": "r²SCAN", "program": "our DFT code", "energy_above_hull_meV_per_atom": 13, "magnetic_order": "none"}, "notes_on_the_results": {"notes": ["Within 1.5 eV of the Fermi level the density of states, per eV and atom and averaged over about 0.1 eV, is highest (0.52) at the lower end of that range. Within 1.5 eV of the Fermi level it is lowest (0.28) at +0.40 eV."]}, "run_times": {"this_property": ["Our DFT code, r²SCAN single point with density of states (10 atoms, 432 k-points, 1,936-point k-mesh for the density of states): 22 s on 16 vCPUs (AMD EPYC)."]}}